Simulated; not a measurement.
{"formula": "Ra2Cu2VF12", "space_group": "P-1", "property": "magnetic ordering temperature, exchange couplings and magnons", "method": {"name": "r²SCAN+U (U = 3 eV on Cu and 1 eV on V) fit to collinear orders' energies, with a classical Monte Carlo", "program": "The DFT code and UppASD 6.0.2", "known_error": "On oxides and fluorides with a U it was mostly too low, and came within a quarter of the measured ordering temperature for 7 of 9 in our first test but only 1 of 11 in a second, where it gave 0.1 to 2 times the measured one, and it was far too high for a ferromagnetic iodide."}, "notes": ["These values belong to the calculated collinear order, which may well not be the real one, and another order would have others.", "The couplings are from the energies of collinear orders, with the relaxed crystal held. 27 runs were made, in cells of up to 34 atoms. The k-meshes have 20 to 45 points.", "The Curie–Weiss temperature is much rougher than an ordering temperature, and can have the wrong sign where couplings compete.", "With the same couplings, quantum spins S would have mean-field and Curie–Weiss temperatures (S + 1)/S times as large as these classical ones.", "With a U the couplings and magnons may still be too strong. Classical spins order too low, which can hide that in the temperature.", "The values leave out spin–orbit coupling.", "The remaining notes are on the crystal's structure and ground state.", "Nearly all the compounds of Ra from which the hull is built are copies of like elements' compounds, so a missing competing phase is likelier than usual.", "In our tests on five chlorides and bromides, the gap in r²SCAN with a U was up to 1.5 eV too narrow. We have tested no fluoride, whose gap may be several eV too narrow.", "r²SCAN+U can choose the wrong magnetic order, or give one to a crystal that really has none."], "caution": "Some of these results are doubtful; see the notes after them.", "values": {"curie_temperature_K": null}, "structure": {"cell": {"a": 5.381, "b": 7.169, "c": 7.438, "alpha": 65.15, "beta": 69.61, "gamma": 71.9}, "sites": [["Ra", "2i", 0.2213, 0.2881, 0.286], ["Cu", "2i", 0.45, 0.7134, 0.3319], ["V", "1a", 0, 0, 0], ["F", "2i", 0.0424, 0.7431, 0.9964], ["F", "2i", 0.0951, 0.8852, 0.2522], ["F", "2i", 0.2364, 0.4561, 0.5573], ["F", "2i", 0.3254, 0.8455, 0.5282], ["F", "2i", 0.3613, 1.0085, 0.8612], ["F", "2i", 0.4585, 0.4095, 0.8646]], "relaxed_in": "r²SCAN+U (U = 3 eV on Cu and 1 eV on V)", "starting_structure": "a guess, made by putting other elements into another crystal's structure, with its cell estimated from like compounds, by learned potentials and a fit to DFT's volumes"}, "ground_state": {"method": "r²SCAN+U", "program": "dft", "energy_above_hull_meV_per_atom": 2, "magnetic_order": "ferrimagnetic", "kind_of_order_is_decided_in_this_method": false}, "notes_on_the_results": {"notes": ["Without a U, this fit gave KCuF₃ five times its measured temperature, so with spins on Cu none of the figures below is given as a value.", "They are fitted to E = −Σ J e·e over pairs of unit vectors, so a positive J favours parallel spins. There are 16 couplings, out to 7.2 Å, which take in those of longer bonds. Of the couplings, 7 are too small to tell from none, and taken as none. The fit has no separate term for 2 bonds within that reach, the shortest at 6.58 Å, so their couplings are either missing or taken in by others. The fit misses the energies by 0.01 meV per spin, where those energies span 6.0 meV per spin. The spins are Cu 1.0 and V 1.0 μB, by the orders' net moments. One of the orders lies 0.16 meV per spin below the calculated order.", "The chief couplings in meV, each with the first atom's number of such neighbours and how their spins lie: Cu–Cu +0.13 (1 at 3.06 Å, parallel), −0.08 (1 at 5.78 Å, parallel), −0.10 (1 at 5.87 Å, parallel), −0.12 (1 at 6.62 Å, parallel); Cu–V −4.04 (1 at 3.60 Å, opposed), −0.33 (1 at 3.67 Å, opposed), −0.01 (1 at 5.89 Å, opposed), +0.01 (1 at 6.09 Å, opposed); V–V +0.09 (2 at 5.38 Å, parallel).", "All of one atom's couplings add up to: Cu +4.20, V +8.93 meV. In such a sum each counts as positive where it favours this order. In the model, parallel spins lie 5.8 meV per spin above this order, with the structure held.", "Cooled in UppASD, the model ends in another collinear order, 0.16 meV per spin below this order. That gain is 5.4% of the cooled state's energy. In that state the Cu–Cu pairs at 5.87 Å that are parallel in this order have a mean cosine of −1.00, and the Cu–Cu pairs at 6.62 Å that are parallel in this order have a mean cosine of −1.00.", "In a classical Monte Carlo (UppASD) the cooled state orders at 4.6 K, against 25 K in mean field. That state isn't the collinear order that was calculated. The Curie–Weiss temperature is −23 K for these classical spins. In a ferrimagnet the Curie–Weiss temperature describes only the susceptibility far above the transition, and says little about the transition itself.", "The remaining notes are on the crystal's structure and ground state.", "The magnetic order is undecided, since the lowest states are too close to rank with confidence."]}, "run_times": {"this_property": ["r²SCAN+U single point, 27 runs (spin-polarised): from 25 s (17 atoms, 45 k-points) to 1.8 min (34 atoms, 3×3×3 k-mesh) on 16 vCPUs, summing to 27 min.", "UppASD, classical Heisenberg Monte Carlo temperature scan with the model's ground state (3 spins and 13 couplings per cell, supercells of some thousands of spins): 23 s on 16 vCPUs (AMD EPYC).", "Together these used 7.4 vCPU-hours."]}}